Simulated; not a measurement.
{"material": "amorphous Hf₀.₉Ti₀.₁O₂ on monolayer MoS₂", "family": "amorphous insulators on monolayer channels", "design": {"channel": "MoS2", "host": "Hf", "guest": "Ti", "share": 0.1, "nitrogen": 0}, "what": "one periodic stack of amorphous Hf₀.₉Ti₀.₁O₂ and monolayer MoS₂, with two interfaces", "formula": "Hf33Mo12Ti4H8O78S24", "method": "A stack is periodic, with one perfect trigonal prismatic sheet of 12 formula units between the two faces of a film of the insulator. The film was melted and quenched alone by the learned potential PET-MAD, with every mass set to 25 u, and four hydrogens on each face, which extra anions balance (two H₂O in an oxide). Restraints kept it within 21 Å, the anions apart, and each hydrogen on an anion near its face. That potential, with D3's dispersion, laid the sheet on the film and set the stack's height. Then r²SCAN+rVV10 relaxed its atoms for up to about eight steps at Γ, and r²SCAN at one other k-point lined up the sheet and the film's middle by the potentials at their atoms. The insulator's edges are medians over 6 cells of the glass alone, which PET-MAD quenched and r²SCAN relaxed. They are from PBE0 with 1/ε∞ of exact exchange, in one snapshot of PET-MAD's zero-point and 300 K vibrations. The sheet is cut from the 2H crystal, as r²SCAN+rVV10 relaxes that. Its edges are the free sheet's in HSE06, each moved as spin–orbit coupling moves r²SCAN's. The code is our DFT code, but for the crystal, the spin–orbit shifts and the glass's ε∞, which are VASP's.", "check_against_measurements": {"summary": "This method failed its check, against 20 barriers for holes by photoemission on MoS₂ and WS₂ of one or more layers. A change of insulator was 1.31 eV off (root mean square), where 0.5 was allowed and predicting no change gives 1.28. The values were 1.0 eV off, and the worst, one each of TiO₂ and ZnO, 2.5 eV. Three changes of channel on silica were 0.95 eV off, against 0.57. Six conduction edges by internal photoemission were from 0.4 eV too low to 1.4 eV too high. These figures are from before hydrogen was tethered to the anions in the melt. The channel's gap, which the barrier for electrons subtracts, is unchecked, as are the density, the permittivity and the bonds.", "properties": {}}, "caveats": ["The barriers rest on the dipoles of the film's faces, which the potential and the assumed amount of hydrogen set, and the standard errors leave that out. The potential feels no long-range field, and nothing keeps a film unpolarised. So a stack's barriers are for the film's middle, between faces whose own can differ by 2 eV. An insulator that is grown on a sheet may meet it quite differently, and its screening of the sheet's gap isn't included.", "A stack has a gap if r²SCAN gives it over 0.3 eV at its one k-point. The others are averaged in, and the mean is unsound if they are the majority.", "By our own rule, a cell is partly crystallised if its cations' strongest Bragg peak is over half a perfect crystal's. Glassy ones have 0.15 to 0.4 of it, and some lie between.", "The hybrid's gaps of these glasses can miss those of real films by about 2 eV either way. Silica's is 9.9 eV against a measured 8.9 (Afanas'ev and Stesmans, 2000).", "The quick quench leaves defects in some films, such as molecules of water, or silicon with under four anions."], "against_photoemission": "This very pair wasn't compared. In the check's HfO₂ on multilayer MoS₂, the barrier for holes is 0.19 eV above the median of 2 series of measurements (whose values span 0.2 eV). This design may miss by another amount.", "this_stack": {"electron_barrier_ev": 2.317, "hole_barrier_ev": 1.421, "r2scan_gap_at_one_k_point_ev": 2.109}, "mean_of_all_stacks": {"electron_barrier_ev": 1.972, "hole_barrier_ev": 1.765, "percent_with_a_gap": 100.0}, "partly_crystallised": false, "strongest_bragg_peak_of_the_cations": 0.351, "closest_pair_across_without_hydrogen": {"atoms": "S–O", "angstrom": 2.71}, "hydrogens_on_no_anion": 0, "oxygens_with_two_or_more_hydrogens": 0, "quench_ps": 13.8, "structure_from_learned_potential": {"lattice_angstrom": [[11.0, 0.0, 0.0], [-5.5, 9.526, 0.0], [0.0, 0.0, 24.605]], "sites_fractional": [["Mo", 0.1936, 0.6743, 0.0497], ["S", 0.8579, 0.3381, 0.987], ["S", 0.8589, 0.3397, 0.1126], ["Mo", 0.3595, 0.0065, 0.0491], ["S", 0.0267, 0.6745, 0.9866], ["S", 0.0267, 0.6755, 0.1122], ["Mo", 0.1932, 0.1731, 0.0488], ["S", 0.8591, 0.84, 0.9855], ["S", 0.8598, 0.8407, 0.1119], ["Mo", 0.3618, 0.5061, 0.051], ["S", 0.0268, 0.1743, 0.9855], ["S", 0.0262, 0.1723, 0.1122], ["Mo", 0.5264, 0.8402, 0.0496], ["S", 0.1981, 0.5071, 0.9889], ["S", 0.1926, 0.5067, 0.1135], ["Mo", 0.5255, 0.3391, 0.0492], ["S", 0.1935, 0.0068, 0.9852], ["S", 0.193, 0.0071, 0.112], ["Mo", 0.6926, 0.6737, 0.0491], ["S", 0.3601, 0.3408, 0.9862], ["S", 0.3591, 0.3374, 0.113], ["Mo", 0.8594, 0.0066, 0.0487], ["S", 0.5249, 0.6727, 0.9865], ["S", 0.5279, 0.6751, 0.1133], ["Mo", 0.6915, 0.1717, 0.0495], ["S", 0.3598, 0.8394, 0.986], ["S", 0.36, 0.8413, 0.1128], ["Mo", 0.8596, 0.5072, 0.0493], ["S", 0.5262, 0.1728, 0.9862], ["S", 0.5256, 0.1731, 0.1124], ["Mo", 0.0265, 0.8409, 0.0489], ["S", 0.6928, 0.5068, 0.9861], ["S", 0.6924, 0.5068, 0.112], ["Mo", 0.0266, 0.3392, 0.0498], ["S", 0.692, 0.006, 0.9861], ["S", 0.6934, 0.0068, 0.1125], ["O", 0.3415, 0.9643, 0.7654], ["O", 0.8349, 0.963, 0.503], ["O", 0.7721, 0.0723, 0.6684], ["O", 0.6623, 0.1825, 0.6083], ["O", 0.0804, 0.6158, 0.4257], ["Hf", 0.1014, 0.0298, 0.5885], ["Hf", 0.5534, 0.6165, 0.4387], ["O", 0.7243, 0.3755, 0.6807], ["O", 0.0961, 0.9123, 0.7527], ["O", 0.3453, 0.882, 0.434], ["O", 0.9144, 0.2169, 0.5373], ["O", 0.7365, 0.0695, 0.4095], ["O", 0.8907, 0.5368, 0.218], ["Hf", 0.4075, 0.2847, 0.6662], ["O", 0.045, 0.3603, 0.654], ["O", 0.5654, 0.554, 0.3628], ["O", 0.167, 0.2153, 0.5445], ["Hf", 0.2442, 0.8386, 0.3576], ["Hf", 0.9351, 0.4687, 0.4833], ["Hf", 0.6241, 0.834, 0.6932], ["O", 0.9786, 0.0853, 0.7722], ["O", 0.6303, 0.3239, 0.326], ["O", 0.38, 0.0063, 0.3219], ["O", 0.3292, 0.1617, 0.4666], ["O", 0.4603, 0.3316, 0.7404], ["Hf", 0.484, 0.2936, 0.8159], ["O", 0.6211, 0.9856, 0.532], ["O", 0.5651, 0.887, 0.6235], ["Ti", 0.9496, 0.5548, 0.2873], ["O", 0.2244, 0.5783, 0.6141], ["O", 0.2856, 0.0235, 0.5725], ["Hf", 0.2703, 0.6472, 0.454], ["O", 0.23, 0.7654, 0.526], ["Hf", 0.246, 0.9525, 0.6915], ["O", 0.9894, 0.8917, 0.8489], ["O", 0.6168, 0.6697, 0.5208], ["Hf", 0.6575, 0.1646, 0.6975], ["O", 0.9117, 0.3152, 0.4331], ["Hf", 0.5227, 0.5417, 0.5856], ["O", 0.2581, 0.4946, 0.8193], ["O", 0.8559, 0.6697, 0.7327], ["Hf", 0.7879, 0.0262, 0.5796], ["O", 0.9431, 0.5937, 0.6474], ["O", 0.336, 0.5059, 0.4344], ["O", 0.5771, 0.9663, 0.7385], ["O", 0.4313, 0.657, 0.7254], ["O", 0.9074, 0.4909, 0.806], ["O", 0.2639, 0.1806, 0.8292], ["O", 0.451, 0.7928, 0.8319], ["Hf", 0.7648, 0.2884, 0.3757], ["O", 0.9995, 0.1297, 0.6203], ["O", 0.0565, 0.5174, 0.9031], ["Hf", 0.2386, 0.5113, 0.6907], ["O", 0.7998, 0.4617, 0.4151], ["O", 0.5091, 0.4807, 0.8333], ["O", 0.1081, 0.8669, 0.4047], ["Ti", 0.5391, 0.2592, 0.4761], ["O", 0.6781, 0.777, 0.7802], ["Hf", 0.9042, 0.5085, 0.7238], ["O", 0.6279, 0.6715, 0.6506], ["O", 0.6639, 0.334, 0.8662], ["O", 0.8426, 0.8932, 0.6954], ["Hf", 0.5599, 0.9786, 0.4553], ["Hf", 0.7919, 0.2691, 0.8217], ["Hf", 0.4761, 0.6343, 0.8042], ["O", 0.7635, 0.6024, 0.5825], ["O", 0.5365, 0.367, 0.5998], ["O", 0.5772, 0.1781, 0.4206], ["Hf", 0.203, 0.9487, 0.8237], ["Hf", 0.1158, 0.367, 0.573], ["Hf", 0.7587, 0.4101, 0.5964], ["O", 0.3551, 0.4323, 0.6483], ["O", 0.1686, 0.3244, 0.7334], ["O", 0.5096, 0.4162, 0.4679], ["Hf", 0.9706, 0.1755, 0.6967], ["O", 0.0661, 0.8489, 0.6359], ["Hf", 0.9168, 0.1424, 0.459], ["Hf", 0.9216, 0.6809, 0.4085], ["O", 0.3116, 0.6917, 0.3673], ["O", 0.3397, 0.4646, 0.5442], ["Hf", 0.8325, 0.7708, 0.5167], ["O", 0.4983, 0.7707, 0.4506], ["O", 0.13, 0.4749, 0.501], ["O", 0.9604, 0.4808, 0.5666], ["O", 0.1675, 0.7632, 0.8434], ["O", 0.8559, 0.2738, 0.7394], ["O", 0.2163, 0.1152, 0.6653], ["O", 0.5993, 0.4993, 0.2455], ["O", 0.9171, 0.6505, 0.4913], ["Hf", 0.1149, 0.5689, 0.8273], ["O", 0.0556, 0.9174, 0.5173], ["O", 0.299, 0.8394, 0.6419], ["Hf", 0.4746, 0.0044, 0.5902], ["O", 0.1051, 0.2078, 0.4346], ["Hf", 0.2828, 0.3205, 0.4765], ["O", 0.1158, 0.5726, 0.7352], ["O", 0.8617, 0.8774, 0.5916], ["Hf", 0.2453, 0.9561, 0.4893], ["O", 0.7799, 0.7366, 0.433], ["Hf", 0.139, 0.2684, 0.81], ["Hf", 0.8889, 0.8615, 0.7718], ["Hf", 0.8475, 0.728, 0.6512], ["O", 0.6074, 0.2122, 0.7753], ["O", 0.6747, 0.0693, 0.8449], ["O", 0.9875, 0.2974, 0.8399], ["O", 0.1192, 0.7039, 0.3005], ["O", 0.8435, 0.6187, 0.3268], ["O", 0.4704, 0.0705, 0.5098], ["Ti", 0.6442, 0.4909, 0.3163], ["Hf", 0.1322, 0.6899, 0.5981], ["O", 0.4514, 0.1069, 0.668], ["O", 0.9121, 0.3913, 0.3176], ["Ti", 0.5108, 0.9705, 0.8084], ["O", 0.711, 0.3492, 0.5158], ["O", 0.4155, 0.0621, 0.8577], ["H", 0.4441, 0.1058, 0.3198], ["H", 0.7952, 0.4931, 0.2052], ["H", 0.2662, 0.6104, 0.3444], ["H", 0.5724, 0.5617, 0.2292], ["H", 0.9524, 0.8693, 0.8854], ["H", 0.4444, 0.0747, 0.8955], ["H", 0.7059, 0.4159, 0.8892], ["H", 0.0255, 0.4203, 0.9101]]}, "structure_after_r2scan": {"lattice_angstrom": [[11.0, 0.0, 0.0], [-5.5, 9.526, 0.0], [0.0, 0.0, 24.605]], "sites_fractional": [["Mo", 0.2241, 0.6653, 0.0454], ["S", 0.8891, 0.3311, 0.9828], ["S", 0.891, 0.332, 0.1091], ["Mo", 0.3902, 0.9978, 0.0453], ["S", 0.0577, 0.667, 0.9827], ["S", 0.0584, 0.6656, 0.1094], ["Mo", 0.2243, 0.1655, 0.0452], ["S", 0.8909, 0.8318, 0.9824], ["S", 0.8903, 0.8323, 0.1092], ["Mo", 0.3917, 0.4982, 0.0462], ["S", 0.0576, 0.1658, 0.9816], ["S", 0.0578, 0.1655, 0.1087], ["Mo", 0.5574, 0.8321, 0.0455], ["S", 0.2272, 0.4989, 0.983], ["S", 0.2242, 0.4985, 0.1092], ["Mo", 0.5569, 0.3313, 0.0452], ["S", 0.2228, 0.9977, 0.9817], ["S", 0.2246, 0.9993, 0.109], ["Mo", 0.7239, 0.6657, 0.0456], ["S", 0.391, 0.3321, 0.9816], ["S", 0.391, 0.3308, 0.1091], ["Mo", 0.8907, 0.9991, 0.0454], ["S", 0.5571, 0.6651, 0.9821], ["S", 0.5579, 0.6658, 0.1093], ["Mo", 0.7237, 0.1645, 0.0457], ["S", 0.3905, 0.8314, 0.9816], ["S", 0.3906, 0.832, 0.1089], ["Mo", 0.8917, 0.4995, 0.0458], ["S", 0.557, 0.1641, 0.9822], ["S", 0.5567, 0.1647, 0.1089], ["Mo", 0.0574, 0.8319, 0.0462], ["S", 0.7249, 0.4997, 0.9824], ["S", 0.7231, 0.498, 0.1084], ["Mo", 0.0578, 0.3322, 0.0454], ["S", 0.724, 0.9985, 0.9818], ["S", 0.7241, 0.9984, 0.1091], ["O", 0.3306, 0.9704, 0.7666], ["O", 0.8275, 0.9674, 0.5053], ["O", 0.7604, 0.0695, 0.6706], ["O", 0.6539, 0.1807, 0.6096], ["O", 0.0714, 0.6198, 0.4276], ["Hf", 0.0886, 0.0313, 0.5896], ["Hf", 0.5433, 0.6188, 0.4409], ["O", 0.7191, 0.3757, 0.6823], ["O", 0.0832, 0.9082, 0.7535], ["O", 0.3356, 0.886, 0.4352], ["O", 0.9033, 0.221, 0.5382], ["O", 0.7256, 0.0685, 0.4114], ["O", 0.8853, 0.5485, 0.2181], ["Hf", 0.3949, 0.2833, 0.6667], ["O", 0.0333, 0.3622, 0.6552], ["O", 0.5573, 0.5594, 0.3642], ["O", 0.1559, 0.2168, 0.5455], ["Hf", 0.2353, 0.8429, 0.3594], ["Hf", 0.925, 0.4707, 0.4846], ["Hf", 0.6139, 0.8349, 0.6941], ["O", 0.9729, 0.0846, 0.7714], ["O", 0.6181, 0.3286, 0.3282], ["O", 0.3725, 0.01, 0.3233], ["O", 0.3191, 0.1634, 0.4678], ["O", 0.4483, 0.3288, 0.7407], ["Hf", 0.478, 0.2957, 0.8162], ["O", 0.6089, 0.9843, 0.5331], ["O", 0.552, 0.8884, 0.6253], ["Ti", 0.942, 0.5618, 0.2882], ["O", 0.2134, 0.5798, 0.6153], ["O", 0.2748, 0.027, 0.574], ["Hf", 0.2608, 0.6498, 0.4555], ["O", 0.2254, 0.7709, 0.5279], ["Hf", 0.2338, 0.9532, 0.6926], ["O", 0.9797, 0.9009, 0.85], ["O", 0.607, 0.6709, 0.5227], ["Hf", 0.6472, 0.1642, 0.6988], ["O", 0.8999, 0.3173, 0.4341], ["Hf", 0.5125, 0.542, 0.587], ["O", 0.2471, 0.4931, 0.8177], ["O", 0.8432, 0.6669, 0.7351], ["Hf", 0.7767, 0.0307, 0.5807], ["O", 0.9368, 0.596, 0.6503], ["O", 0.327, 0.5081, 0.4363], ["O", 0.5617, 0.9652, 0.7393], ["O", 0.4216, 0.6568, 0.7258], ["O", 0.9136, 0.4926, 0.8084], ["O", 0.2552, 0.1845, 0.83], ["O", 0.4204, 0.7842, 0.8295], ["Hf", 0.7555, 0.2942, 0.3765], ["O", 0.9873, 0.1314, 0.621], ["O", 0.0743, 0.515, 0.8992], ["Hf", 0.2282, 0.5118, 0.6916], ["O", 0.7907, 0.4657, 0.4164], ["O", 0.5023, 0.4828, 0.8333], ["O", 0.0973, 0.869, 0.4053], ["Ti", 0.5286, 0.2607, 0.478], ["O", 0.666, 0.7793, 0.7817], ["Hf", 0.8976, 0.511, 0.726], ["O", 0.6175, 0.673, 0.6515], ["O", 0.662, 0.3406, 0.8657], ["O", 0.8316, 0.8916, 0.6972], ["Hf", 0.5493, 0.9805, 0.4565], ["Hf", 0.7875, 0.2678, 0.8233], ["Hf", 0.4641, 0.6336, 0.8041], ["O", 0.755, 0.6024, 0.5847], ["O", 0.5273, 0.3676, 0.6015], ["O", 0.5694, 0.182, 0.4224], ["Hf", 0.1923, 0.9595, 0.8246], ["Hf", 0.1053, 0.3695, 0.5742], ["Hf", 0.749, 0.4096, 0.598], ["O", 0.3447, 0.4333, 0.6495], ["O", 0.155, 0.326, 0.7342], ["O", 0.5005, 0.4186, 0.4699], ["Hf", 0.9605, 0.176, 0.6979], ["O", 0.0539, 0.8501, 0.6366], ["Hf", 0.9058, 0.1449, 0.4603], ["Hf", 0.9113, 0.6841, 0.4101], ["O", 0.3035, 0.6962, 0.3692], ["O", 0.3297, 0.4658, 0.5456], ["Hf", 0.8225, 0.7728, 0.5188], ["O", 0.4889, 0.7731, 0.4521], ["O", 0.1201, 0.4772, 0.5024], ["O", 0.9505, 0.4837, 0.568], ["O", 0.1597, 0.7793, 0.8503], ["O", 0.8479, 0.2713, 0.7417], ["O", 0.203, 0.1155, 0.6669], ["O", 0.5981, 0.5091, 0.2457], ["O", 0.9076, 0.653, 0.493], ["Hf", 0.127, 0.5966, 0.8263], ["O", 0.0451, 0.9184, 0.5188], ["O", 0.2863, 0.84, 0.6434], ["Hf", 0.4622, 0.0032, 0.5916], ["O", 0.0942, 0.2108, 0.4358], ["Hf", 0.2717, 0.3215, 0.4776], ["O", 0.114, 0.5851, 0.7363], ["O", 0.8499, 0.8781, 0.5936], ["Hf", 0.2347, 0.9582, 0.491], ["O", 0.7704, 0.7392, 0.4352], ["Hf", 0.1276, 0.2678, 0.8112], ["Hf", 0.8769, 0.8615, 0.7732], ["Hf", 0.8373, 0.7284, 0.653], ["O", 0.6015, 0.215, 0.7761], ["O", 0.6579, 0.0665, 0.8456], ["O", 0.968, 0.2714, 0.8461], ["O", 0.1119, 0.7076, 0.3023], ["O", 0.8347, 0.6226, 0.3282], ["O", 0.4606, 0.073, 0.5115], ["Ti", 0.6355, 0.4966, 0.3176], ["Hf", 0.1212, 0.6913, 0.5992], ["O", 0.441, 0.1077, 0.6688], ["O", 0.9012, 0.397, 0.3183], ["Ti", 0.4955, 0.9706, 0.8085], ["O", 0.7015, 0.3506, 0.5175], ["O", 0.4085, 0.0708, 0.8578], ["H", 0.4314, 0.1107, 0.3234], ["H", 0.7875, 0.5104, 0.2085], ["H", 0.2611, 0.6162, 0.3453], ["H", 0.5689, 0.5712, 0.2308], ["H", 0.9437, 0.8667, 0.886], ["H", 0.4412, 0.082, 0.895], ["H", 0.7081, 0.4282, 0.8853], ["H", 0.0424, 0.4154, 0.8974]]}, "definitions": "The barrier for holes is the channel's valence edge less the insulator's, and that for electrons is the insulator's conduction edge less the channel's. By our own rule, the glass's valence edge passes over one filled level for every 20 anions, which in oxides usually puts it 0.2 to 0.7 eV under the highest, and with nitrogen can put it further. Its conduction edge passes over up to as many empty levels that are spread over fewer than ten atoms.", "run_times": ["r²SCAN and HSE06 on the channel in our DFT code, 2 runs (3 to 12 atoms): 8 to 30 s each on 16 vCPUs (AMD EPYC, Intel Xeon).", "melt, quench and vibrations of the glass with PET-MAD, 6 runs (99 atoms): 1,401 to 1,451 s each on 4 vCPUs (AMD EPYC).", "r²SCAN relaxation of the glass in our DFT code, 6 runs (99 atoms): 182 to 562 s each on 16 vCPUs (AMD EPYC).", "levels of the glass in our DFT code, once with HSE06 and twice with dielectric-dependent PBE0, 6 runs (99 atoms): 435 to 839 s each on 16 vCPUs (AMD EPYC, Intel Xeon).", "melt and quench of the film with PET-MAD, 16 runs (123 atoms): 1,902 to 2,553 s each on 4 vCPUs (AMD EPYC).", "relaxation of the sheet on the film with PET-MAD and D3, 16 runs (159 atoms): 427 to 635 s each on 4 vCPUs (AMD EPYC).", "r²SCAN+rVV10 relaxation of the stack in our DFT code, 16 runs (159 atoms): 98 to 175 s each on 16 vCPUs (AMD EPYC, Intel Xeon)."]}